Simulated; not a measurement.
{"formula": "LaScSi", "space_group": "P4/nmm", "property": "electric field gradients and quadrupole couplings", "method": {"name": "r²SCAN", "program": "dft", "known_error": "In our tests on 74 crystals, none a known magnet or with a U, 83 quadrupole couplings lay typically 10% from the measured ones, but small ones can be far off, and in four salts with nearly degenerate d orbitals Fe's Mössbauer splittings were mostly 1.6 to 3 times too large."}, "notes": ["The gradients are for atoms at rest. Vzz is the tensor's principal value of largest size. A coupling is the size of eQVzz/h, for the isotope's tabulated quadrupole moment Q (Stone, IAEA, INDC(NDS)-0833, 2021).", "The gradients are those of the magnetic state, whose order, uneven filling of the orbitals or slight distortion can give a site a gradient or an asymmetry that the structure's symmetry forbids. Where it makes a site's atoms differ, the largest is given. An NQR line leaves out the hyperfine field of that order, which would split it.", "The remaining notes are on the crystal's structure and ground state.", "r²SCAN can give a metal moments that are too large, or that the real one lacks, and can choose the wrong order."], "caution": "Some of these results are doubtful; see the notes after them.", "structure": {"origin_choice": 2, "cell": {"a": 4.38, "c": 7.994}, "sites": [["La", "2c", 0.25, 0.25, 0.3581], ["Sc", "2a", 0.75, 0.25, 0], ["Si", "2c", 0.25, 0.25, 0.7722]], "relaxed_in": "r²SCAN", "starting_structure": "a calculated one from the Alexandria database"}, "values": {"sites": {"La": {"Vzz_1e21_V_per_m2": 2.54, "asymmetry": 0.0, "isotope": "139La", "quadrupole_coupling_size_MHz": 12.6, "highest_NQR_line_MHz": 2.71}, "Sc": {"Vzz_1e21_V_per_m2": -0.67, "asymmetry": 0.0, "Vzz_axis": "along c", "isotope": "45Sc", "quadrupole_coupling_size_MHz": 3.55, "highest_NQR_line_MHz": 0.761}, "Si": {"Vzz_1e21_V_per_m2": 0.36, "asymmetry": 0.0}}}, "ground_state": {"method": "r²SCAN", "program": "dft", "energy_above_hull_meV_per_atom": 0, "magnetic_order": "ferromagnetic"}, "notes_on_the_results": {"notes": ["At La and Si, a coarser mesh of k-points may change the gradient by up to a quarter, or by 0.04 × 10²¹ V/m² where it is small."]}, "run_times": {"this_property": ["r²SCAN single point with electric field gradients, 2 runs (6 atoms, spin-polarised): 29 s (1,210 k-points) and 43 s (2,700 k-points) on 16 vCPUs (Intel Xeon)."]}}